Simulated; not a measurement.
{"formula": "SrSnSi3O9", "space_group": "P-6c2", "property": "point defect", "of": {"defect": "Mn on Sn's site"}, "method": {"name": "r²SCAN supercell at one k-point, searched from several starting structures in PBEsol, corrected for its size, and set against HSE06's band edges", "program": "VASP 6.6.1, with our DFT code for the band edges and the permittivity, and pydefect 0.10.1 for the correction", "known_error": "Twenty-nine levels of Ti to Cu, nearly all in tetrahedral semiconductors, were 0.2 eV from measured ones on average, but both in gaps of over 3.5 eV were 0.8 too high; formation energies were 0.5 eV off for Schottky and Frenkel pairs, nearly all in halides, and a like calculation of neutral oxygen vacancies was 0.8 eV off."}, "notes": ["Charges from +3 to −3 were calculated, in a supercell of 84 atoms whose images lie 9.9 Å apart. There, at one mean-value k-point, away from Γ, VASP relaxed 36 defect structures with PBEsol, and then, with r²SCAN, the best at each charge that the defect held. A relaxation stops, often at its first step in the second functional, once it is predicted to gain under 4 meV more in the first or 8 meV in the second, and that gain is counted. One that runs out of steps may have up to 50 meV left. The size correction (after Kumagai and Oba) uses a static permittivity of 7.2 to 7.6 by axis.", "Only the nearest neighbours are listed, so longer bonds may be left out.", "The remaining notes are on the crystal's structure and ground state.", "The gap in r²SCAN is typically 20 to 30% too narrow, by our tests."], "caution": "Some of these results are doubtful; see the notes after them.", "values": {"stable_charges": null, "transition_levels": null, "formation_energy_with_fermi_level_at_valence_band_top_eV": null, "formation_energy_with_fermi_level_in_mid_gap_eV": null}, "structure": {"cell": {"a": 6.614, "c": 9.902}, "sites": [["Sr", "2a", 0, 0, 0], ["Sn", "2c", "1/3", "2/3", 0], ["Si", "6k", 0.4379, 0.0497, 0.25], ["O", "6k", 0.4157, 0.2852, 0.25], ["O", "12l", 0.0873, 0.3969, 0.1135]], "relaxed_in": "r²SCAN", "starting_structure": "a guess, made by putting other elements into another crystal's structure, and relaxing or resizing it with learned potentials"}, "ground_state": {"method": "r²SCAN", "program": "our DFT code", "energy_above_hull_meV_per_atom": 0, "magnetic_order": "none"}, "notes_on_the_results": {"notes": ["The band edges are HSE06's, by our DFT code, 5.7 eV apart. Aligned by the mean electrostatic potential, HSE06's valence-band top lies 0.86 eV below r²SCAN's, and its conduction-band bottom 0.28 eV above r²SCAN's, whose gap is 4.59 eV with the supercell's settings. These values leave out spin–orbit coupling, which hardly changes the ground state's gap. Unless it is said below, a deep level stays put while those edges move, so its depth changes by that edge's shift.", "The defect's levels aren't settled, since at a charge of +3 and −3 a run didn't finish or didn't settle.", "The study goes on without counting those runs of the defect, so none of the numbers below is settled. That leaves no calculated state at a charge of +3, though one there may be stable. It may lie far lower, so any formation energy below may be far too high, and any charge beyond those that were calculated is a guess. As the Fermi level rises through the gap, the defect's charge goes from 0 to −1, then −2. (0/−1) lies 3.61 eV above the valence-band top and 2.12 eV below the conduction-band bottom. (−1/−2) lies 4.85 eV above the valence-band top and 0.88 eV below the conduction-band bottom.", "At a charge of 0, with three unpaired electrons and 96% of the atoms' spin on one Mn, it has 6 O at 1.90 Å, where Sn had 6 O at 2.05 Å. At a charge of −1, with four unpaired electrons and 95% of the atoms' spin on one Mn, it has 6 O at 1.92 to 2.07 Å, where Sn had 6 O at 2.05 Å. At a charge of −2, with five unpaired electrons and 96% of the atoms' spin on one Mn, it has 6 O at 2.15 to 2.18 Å, where Sn had 6 O at 2.05 Å.", "Formation energy, not settled: 0.44 eV with the Fermi level in mid-gap (0.44 eV at the valence-band top and −2.56 eV at the conduction-band bottom), under the conditions of growth that favour the defect most, with chemical potentials, counted from the elements at 0 K, of −3.82 eV for Mn and −3.53 eV for Sn, in equilibrium with solid SiO₂ from the Materials Project, solid SrSiO₃ from the Materials Project and solid MnO₂ from the Materials Project. Where the energy is below zero, the defect would form until it had moved the Fermi level.", "At a charge of −1 the defect can capture a hole from the valence-band top, which frees 3.61 eV. Its luminescence isn't settled, since its levels aren't, so these numbers are only for information. The atoms then move, by 2.8 amu^½ Å in mass-weighted distance, and give 1.37 eV to phonons, so the emission peaks at 2.24 eV. Of that relaxation, 0.43 eV is the correction for the cell's size, mostly for the ions' polarisation beyond it. The motion and its forces are only those within the cell. By the forces that set off that motion, the phonons' mean energy is 78 meV, and so the Huang–Rhys factor is 18. That makes the band 0.77 eV wide at half its height in the cold, and 0.81 eV at 300 K. The two states' parabolas cross 0.92 eV up, which is the classical barrier to capture without light. Any error in HSE06's gap passes into these energies.", "At a charge of +3, +1, −2 and −3 at least one starting structure didn't settle, or rearranged the whole cell, and is left out. Where Mn has a partly filled d or f shell, its levels are less sure, since r²SCAN misplaces such a shell."]}, "run_times": {"this_property": ["Our DFT code, r²SCAN single point (28 atoms, 48 k-points): 28 s on 4 vCPUs (Intel Xeon).", "Our DFT code, HSE06 single point with band energies (28 atoms, 18 k-points, bands at 1 k-point): 35 s on 16 vCPUs (AMD EPYC).", "Our DFT code, r²SCAN single point with band energies (28 atoms, 75 k-points, bands at 4 k-points): 21 s on 4 vCPUs (Intel Xeon).", "Our DFT code, r²SCAN DFPT Γ-point phonons, permittivity and Born charges with their ground state (28 atoms, 48 k-points, further k-points of its own for the field's response): 81 s on 16 vCPUs (AMD EPYC).", "pydefect, finite-size charge corrections, 36 runs: 2 to 3 s each on 4 vCPUs (AMD EPYC), summing to 94 s.", "Its runs, timed or not, include those on the perfect crystal, and any on an element, but not those behind its hull of competing phases."]}}